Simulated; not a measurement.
{"property": "adsorption energy", "adsorbate": "Si2Cl6", "adsorbate_name": "hexachlorodisilane", "adsorbate_formula": "Cl6Si2", "surface": "Ir(111), with a quarter layer of O in fcc hollows (2×2)", "series": ["Adsorption of Si2Cl6 on metals with adsorbed O, changing the metal, with its usual cover of O"], "definition": "The energy of the slab with one adsorbate, less those of the relaxed clean slab and the free adsorbate, so that a negative one means binding. It has no zero-point, thermal or spin–orbit term.", "method": "Plane-wave PAW DFT, with a dipole correction and Gaussian smearing of 0.2 eV, extrapolated to none. r²SCAN+rVV10 relaxed the slabs at a cutoff of 570 eV with a shifted 2×2 mesh, and their energies are single points with a shifted 3×3 mesh. rev-vdW-DF2 and vdW-DF2 each relaxed the lowest structure and its references again, with no search of its own (so a looser form may be lower in it) and with the slab scaled to its own lattice, at 510 eV (570 for vdW-DF2). The free adsorbate is in a box, at Γ with 0.01 eV of smearing. The DFT code's cutoffs are the middle of a smooth edge, and its single points have its search for lower electronic states. The slab's runs have no spin.", "slab": "The slab was cut from the bulk crystal, with 4 atomic layers. The lowest 2 are held at the bulk's places. Its cell has 64 Ir and 4 O, and one adsorbate on one side, which is 0.98 per nm².", "search": "The learned potential PET-MAD with D3 and another learned potential proposed poses from 240 starts and 48 further moves. DFT took a few steps in 10 trials, and went on to relax 4. The search was for the whole molecule, and didn't look for its reactions, whose products may lie much lower. Starts were put in contact, so a barrier may lie between the gas and a structure here.", "known_errors": "This sort of face wasn't checked against measurements. On others r²SCAN+rVV10 mostly bound small adsorbates too strongly, with mean errors of 23% for atoms, radicals and CO on bare metals, 31% for other molecules there and 41% on bare conducting compounds. Against the RPA on its own structures, on Cu, Ru, Mo and TiN, r²SCAN+rVV10 bound molecules more strongly by 0.42 eV on average (44%, in 38 cases), and atoms and radicals by 0.45 eV (12%, in 17). rev-vdW-DF2 did so by 21% and 13%. In 70 random cases, two searches that were at least as thorough as this one differed by over 0.05 eV in five (by up to 1.2 eV, or about 50%), and in a sixth only one of them found a minimum with the molecule whole. So a lower structure is missed in a few per cent or more. In 25 cases, 1.3 to 2 times the area moved the energy by 0.02 eV on average (1%), and 0.19 at most. On ten metallic faces two more held layers moved CO's and O's energies by 0.06 eV on average (2%), and by 0.13 at most. ", "adsorption_energy_eV": {"r²SCAN+rVV10": -0.99, "rev-vdW-DF2": -0.73, "vdW-DF2": -0.65}, "agreement": "The 3 functionals agree on the sign. They span 0.34 eV, or 34% of r²SCAN+rVV10's value.", "lower_product_from_another_start": {"about": "So in r²SCAN+rVV10 the whole adsorbate is at best metastable. The barrier to this wasn't calculated and may be high, and other products may lie lower.", "binding": "It is split into Cl2Si (bonded to the surface's Ir and O), Cl3OSi (with O from the slab, bonded to the surface's Ir) and Cl (bonded to the surface's Ir). Within the adsorbate 1 Si–Si and 1 Si–Cl bonds opened. Within the slab 3 Ir–O bonds opened.", "energy_from_the_same_zero_eV": {"r²SCAN+rVV10": -4.95, "rev-vdW-DF2": -4.34, "vdW-DF2": -3.59}}, "log10_of_the_desorption_rate_per_s": {"about": "Only an estimate, which takes the binding energy for the barrier. Its prefactor of 1e16 per second is assumed, and could be off by two or three powers of ten. Each 0.1 eV of error in the energy is about another, and r²SCAN+rVV10 mostly binds too strongly, so the true rate is probably higher, and may lie outside the range. A reaction may come first.", "150 °C": {"r²SCAN+rVV10": 4, "range_over_the_functionals": [4, 8]}, "300 °C": {"r²SCAN+rVV10": 7, "range_over_the_functionals": [7, 10]}}, "in_r²SCAN+rVV10": {"geometry": {"about": "A bond here is a distance within 0.4 Å of the sum of two covalent radii, or 0.3 Å with H.", "binding": "1 of its Cl is bonded to 1 Ir of the surface.", "bonds_to_the_surface": {"adsorbate Cl (which had bonds to 1 Si) to surface Ir": {"ang": [2.71], "bond_index_ICOBI": [0.13]}}, "height_of_its_lowest_Cl_over_the_outermost_O_ang": 1.47, "its_most_changed_bonds_free_and_adsorbed_ang": {"Si–Cl": [[2.034, 2.087], [2.033, 2.039], [2.033, 2.037], [2.033, 2.029]], "Si–Si": [[2.327, 2.368]]}, "largest_move_in_the_slab_but_for_H_ang": {"Ir": 0.05}, "shortest_distance_to_its_periodic_images_ang": 6.11}, "parts_of_the_energy_eV": {"straining_the_slab": 0.04, "straining_the_adsorbate": 0.17, "between_its_periodic_images_without_the_slab": -0.01, "joining_the_two_in_those_shapes": -1.19}, "rVV10's_term_within_the_whole_eV": -0.78, "bader_charges_e": {"net_on_the_adsorbate's_atoms": 0.06, "at_its_closest_bonds_before_and_after": {"adsorbate Cl (which had bonds to 1 Si)": [-0.76, -0.7], "surface Ir": [-0.06, 0.0]}}, "dipole_of_the_free_adsorbate_debye": 0.0, "work_function_clean_and_covered_eV": [5.76, 5.3], "d_band_centre_of_the_clean_site_from_the_fermi_level_eV": {"Ir": -2.27}, "other_relaxed_structures": [{"binding": "2 of its Cl are each bonded to 1 Ir of the surface.", "closest_bonds": ["adsorbate Cl (which had bonds to 1 Si) to surface Ir, 2.65 Å", "adsorbate Cl (which had bonds to 1 Si) to surface Ir, 2.79 Å"], "energy_from_the_same_zero_eV": -0.98}], "structure": {"about": "In Å, from the slab's nearest atom, with z along the outward normal.", "cell_ang": [[10.844, 0.0, 0.0], [-5.422, 9.391, 0.0], [0.0, 0.0, 29.0]], "adsorbate": ["Si -2.79 2.27 4.20", "Cl -0.84 -0.27 5.78", "Si -1.64 0.21 3.97", "Cl -2.93 -1.25 3.41", "Cl 0.02 0.22 2.70", "Cl -4.71 2.10 3.56", "Cl -2.84 2.66 6.20", "Cl -1.85 3.84 3.30"], "nearest_atoms_of_the_slab": ["Ir 0.00 0.00 0.00", "O -2.67 1.54 1.24", "O 2.72 1.56 1.23", "Ir -2.70 4.69 -0.04", "Ir -4.11 2.37 0.02", "Ir -2.71 -0.07 0.01", "Ir -1.29 2.39 0.00", "O 0.01 -3.13 1.23", "O 0.01 6.25 1.24", "Ir 1.31 2.39 0.02", "Ir -4.01 -2.33 0.02", "Ir 2.73 -0.07 0.03", "Ir 0.01 4.63 0.02", "Ir -1.41 -2.33 0.02"]}}, "as_the_other_functionals_relaxed_it": {"rev-vdW-DF2": {"lattice_longer_by_percent": 0.6, "bond_from_its_Cl_to_Ir_ang": 2.79}, "vdW-DF2": {"lattice_longer_by_percent": 4.0, "binding": "No atom of it is within bonding distance of the surface, and it has no ordinary hydrogen bond.", "distance_from_its_Cl_to_Ir_ang": 3.67}}, "orbital_levels_from_the_vacuum_eV": {"about": "An empty level within 1.2 eV of the vacuum is left out.", "r²SCAN+rVV10": {"free_adsorbate": {"highest_filled": -7.79, "lowest_empty": -1.72}}}, "runs_below": "They are those on the slab with its adsorbate, and any that ran out of memory. The references' had like inputs, and are left out with their warnings. The first steps were stopped after six on purpose, which the DFT code can call a failure.", "run_times": ["relaxations with a learned potential, and not DFT (76 atoms): 21 s on one shared H100.", "search for poses with the learned potential PET-MAD-S 1.6.0 and D3 (76 atoms): 1,070 s on 16 vCPUs (AMD EPYC).", "r²SCAN+rVV10 first steps from several poses in the DFT code, 3 runs (76 atoms): 876 to 1,305 s each on 8 vCPUs (Intel Xeon).", "r²SCAN+rVV10 relaxation, 4 runs (76 atoms): 329 to 589 s each on 8 vCPUs (AMD EPYC, Intel Xeon).", "r²SCAN+rVV10 single point, 3 runs (76 atoms): 351 to 737 s each on 8 vCPUs (AMD EPYC, Intel Xeon).", "rev-vdW-DF2 relaxation, 2 runs (76 atoms): 207 to 454 s each on 8 vCPUs (AMD EPYC, Intel Xeon).", "rev-vdW-DF2 single point, 2 runs (76 atoms): 91 to 96 s each on 8 vCPUs (AMD EPYC).", "vdW-DF2 relaxation, 2 runs (76 atoms): 567 to 874 s each on 8 vCPUs (AMD EPYC, Intel Xeon).", "vdW-DF2 single point, 2 runs (76 atoms): 64 to 83 s each on 16 vCPUs (AMD EPYC)."]}